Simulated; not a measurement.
{"property": "capture of carriers at a defect's level", "host": "wurtzite GaN", "formula": "GaN", "space_group": "P6_3mc", "defect": "Ca on a site of Ga next to Cd on a site of Ga", "symbol": "Ca_Ga–Cd_Ga", "level": "(0/-1)", "series": ["Capture at the levels of Ca_Ga–Cd_Ga in wurtzite GaN", "Capture at the (0/-1) level of Ca_Ga in wurtzite GaN, alone and with a neighbouring defect", "Capture at the (0/-1) level of Cd_Ga in wurtzite GaN, alone and with a neighbouring defect"], "method": "Every value is calculated by DFT, and not measured, in our plane-wave PAW DFT code. Each is under its method's name: the screened hybrid HSE06; DD-r²SCAN, which is r²SCAN with a share of 1/ε∞ = 0.184 of unscreened exact exchange; the middle-range hybrid HISS; or plain r²SCAN, whose gap is too narrow. The cell has 156 sites, on r²SCAN's lattice, with one mean-value k-point and smooth cutoffs centred on 480 eV (HSE06 and HISS) and 510 eV (DD-r²SCAN and r²SCAN). Each charge's start came from a search of many sites, shapes and spins in r²SCAN and HSE06, on an earlier build. HSE06 relaxed those starts. To find two states that a downhill path joins, one charge's structure is then given the other charge and relaxed. Each method relaxed both states at those spins, and followed each along the line through the minima, with closed shells kept unpolarised. Lower electronic states were searched for at both minima's structures, and not at the other points. The points take a looser SCF tolerance than the default, which moved a test's energy by under 0.2 meV. Where the carrier leaves its orbital on the defect, the difference of the two curves is extended as a straight line. Levels have Kumagai and Oba's correction (Phys. Rev. B 89, 195205), and count from that method's own band edges. The ions beyond the cell are added, as a second vibration that a point charge displaces, to the relaxation energies, Huang–Rhys factors, light, barriers and cross-sections. Cross-sections follow Alkauskas, Yan and Van de Walle (Phys. Rev. B 90, 075202), on each method's anharmonic curves. All take HSE06's electron–phonon coupling with the bands within 26 meV of the edge, uncorrected for the cell's charge, and a point charge's Sommerfeld factor at HSE06's harmonic mean mass. That analysis is by our own code. There is no spin–orbit coupling, dispersion term, vibrational entropy or narrowing of the gap by vibrations.", "lab_check": {"result": "This kind missed most of the marks that were set before it was compared with measurements. Only its levels passed. The figures are HSE06's, mostly for Si, Ge and GaN, and no gate oxide or silicon nitride was checked.", "levels": "Passed in HSE06 and DD-r²SCAN, and missed in the other two. 55 of 57 were found, and missed by 0.13 eV on average (10% of the gap), and by up to 0.67. DD-r²SCAN's missed by 0.13, HISS's by 0.18 and r²SCAN's by 0.28. Differences within a host missed by 0.14 eV, which is 90% of their mean size, though those over 0.2 eV had the right sign in 93% of pairs. The only three in oxides (Ga₂O₃ and ZnO) were all about 0.4 eV too shallow (34 to 71% of their depth). HSE06's gaps of GaN and AlN are 8% too narrow, and the other hybrids' 5 to 16% too wide. Oxides' gaps may be further off.", "relaxation_energies": "Missed. 20 were too large by 0.17 eV on average (53% of the measured mean), as an offset and not a factor, and the other hybrids' were larger still. In GaN about 0.07 eV of that comes from how the measured ones are defined. Changes within a host were good to 28%, and those over 0.1 eV had the right sign in 96% of pairs. Ten phonon energies were 37% too low, largely as they leave out the ions beyond the cell.", "light": "Missed. All 16 energies were too low, by 0.45 eV on average (17%; DD-r²SCAN's missed by 12% and HISS's by 11%) and by up to 1.3 in ZnO, though changes over 0.2 eV within a host all had the right sign. Ten widths in GaN were within 11% on average, but their order was unreliable.", "cross_sections": "Missed badly. 30 of 44 got a value. The 16 that release under three times their relaxation energy were off by a median factor of 10, and by up to 10⁵. The other 14 were off by a median factor of about 6,000, and by up to 10¹⁰ or more, nearly all too low, as were all 7 at attractive centres.", "barriers": "Missed. The cross-sections' own had a value for only 11, which missed by 0.02 eV on average, or as much as their size. Of the 16 classical barriers on the curves, 8 were under 0.1 eV, and the rest were 0.12 to 2.3 eV. So a high barrier or a small cross-section here doesn't show that the real capture is slow."}, "known_error": "A random sample, of 69 levels of 25 defects, was repeated in HSE06 in a cell about twice as large, at one k-point. In gaps over 2 eV the levels moved by 0.3% of the gap on average, the relaxation energies by 1.5% of their mean and the barriers by 5% of theirs. In narrower gaps those were 1.3%, 7% and 27%, the last mostly in a few cases. Cross-sections typically moved under twofold, but at worst by over 10⁵ (in Ge). By the later, fuller set of those repeats, about one in nine distances between the minima, and one in seven Huang–Rhys factors, moved by 10% or more. Searching 26 crossings in all coordinates changed their barriers by about 20% of their mean, and lowered 5 by over 0.1 eV. In a small cell, VASP's HSE06 repeated 172 sums of the two relaxation energies to 0.3% of their mean in the wider gaps, and to 0.5% in the narrower. In one more it ended in another electronic state, and was 55% higher. A barrier that rests on an extended curve is rough. Searching 61 defects again, with three times the random moves, found a lower state at 7 of their 183 stable charges (4%).", "definitions": "Q is the mass-weighted distance along the straight line from the higher charge's minimum (x = 0) to the lower's (x = 1). A charge's relaxation energy is its energy at the other's structure above its own minimum. Its phonon energy is from the cell's curvature along Q about that minimum, and its Huang–Rhys factor counts the phonons in its relaxation. A barrier on the curves is the least classical energy at which the two states meet, with the carrier at its band's edge. Tunnelling or a crossing off the line can make a real activation energy far lower, and a repulsive centre's field adds to it. Marcus's is (released − λ)²/4λ, for the mean relaxation energy λ, where the two are within twofold. A capture is inverted if it releases more than the final charge's relaxation energy. Light's energies are vertical ones, between the level and that band's edge. They're given where they lie in the gap and both charges keep the carrier on the defect, and don't show that it glows. A width is at half height, for a Gaussian. It takes one vibration along the line for all those in the cell, and so is narrower than they would give wherever soft and stiff ones both take part. A cross-section is for direct capture by many phonons alone, into one final structure, and is the coefficient over √(3kT/m), with the density-of-states mass. It leaves out capture through excited or hydrogen-like states, other vibrations, Auger capture and light, so a real one can be far larger. The carrier is taken to be in its band, though many oxides trap holes by themselves. A host's atom between the sites, with an empty site beside it, has sometimes just swung aside by about 1 Å, with its bonds whole. A small v is a vacancy.", "notes_with_values_in_HSE06_unless_they_name_another_method": ["Some of these results are doubtful; see the notes after them."], "band_gap_eV": {"HSE06": 3.21, "DD-r²SCAN": 3.69, "HISS": 4.06, "r²SCAN": 2.36}, "level_above_valence_band_eV": {"HSE06": 0.4, "DD-r²SCAN": 0.68, "HISS": 0.75, "r²SCAN": 0.15}, "distance_between_the_minima_u½Å": {"HSE06": 2.01, "DD-r²SCAN": 2.07, "HISS": 2.11, "r²SCAN": 0.41}, "longest_move_of_an_atom_Å": {"HSE06": 0.16, "DD-r²SCAN": 0.16, "HISS": 0.15, "r²SCAN": 0.03}, "part_of_each_relaxation_energy_from_ions_beyond_the_cell_eV": 0.14, "states": [{"charge": 0, "net_spin_μB": 0, "structure_in_HSE06": "One Ca lies on a 4-fold site of Ga, with 4 N at 2.19 to 2.26 Å. One Cd lies on a 4-fold site of Ga, with 4 N at 2.14 to 2.20 Å. Those two atoms are 3.15 Å apart.", "relaxation_is_a_rough_one_from_an_extended_curve_in": "HSE06 and DD-r²SCAN", "relaxation_energy_eV": {"HSE06": 0.5, "DD-r²SCAN": 0.51, "HISS": 0.68, "r²SCAN": 0.16}, "phonon_energy_meV": {"HSE06": 28, "DD-r²SCAN": 30, "HISS": 32, "r²SCAN": 29}, "Huang_Rhys_factor": {"HSE06": 14.0, "DD-r²SCAN": 14.0, "HISS": 18.0, "r²SCAN": 2.2}}, {"charge": -1, "net_spin_μB": 1, "structure_in_HSE06": "One Ca lies on a 4-fold site of Ga, with 4 N at 2.21 to 2.25 Å. One Cd lies on a 4-fold site of Ga, with 4 N at 2.15 to 2.19 Å. Those two atoms are 3.13 Å apart.", "relaxation_energy_eV": {"HSE06": 0.61, "DD-r²SCAN": 0.67, "HISS": 0.76, "r²SCAN": 0.16}, "phonon_energy_meV": {"HSE06": 32, "DD-r²SCAN": 33, "HISS": 35, "r²SCAN": 33}, "Huang_Rhys_factor": {"HSE06": 16.0, "DD-r²SCAN": 18.0, "HISS": 19.0, "r²SCAN": 2.2}}], "electron_capture": {"reaction": "Ca_Ga–Cd_Ga(0) + e⁻ → Ca_Ga–Cd_Ga(-1)", "centre": "neutral", "energy_released_eV": {"HSE06": 2.81, "DD-r²SCAN": 3.01, "HISS": 3.31, "r²SCAN": 2.21}, "barrier_rests_on_an_extended_curve_in": "HSE06, DD-r²SCAN, HISS and r²SCAN", "barrier_on_the_curves_eV": {"r²SCAN": "over 2.5"}, "Marcus's_barrier_eV": {"HSE06": 2.28, "DD-r²SCAN": "over 2.5", "HISS": 2.34, "r²SCAN": "over 2.5"}, "emitted_light_eV": {"HSE06": 2.2, "DD-r²SCAN": 2.35, "HISS": 2.56, "r²SCAN": 2.05}, "its_width_at_0_K_eV": {"HSE06": 0.4, "DD-r²SCAN": 0.41, "HISS": 0.43, "r²SCAN": 0.28}, "absorbed_light_that_frees_the_carrier_eV": {"HISS": 3.99}, "doubts_on_the_cross_section": "In HSE06 the capture releases over three times its relaxation energy, where one vibration gives far too little, and other routes usually take over. The coupling along the line is very weak, as it is where symmetry forbids it, so other vibrations, or a band just past the edge, may carry the capture.", "direct_multiphonon_cross_section_at_300_K_cm²": {"HSE06": "under 1e-24", "DD-r²SCAN": "under 1e-24", "HISS": "under 1e-24", "r²SCAN": "under 1e-24"}, "in_HSE06": {"coupling_eV_per_u½Å": 0.0011, "coupling_taken_at": "Ca_Ga–Cd_Ga(0)", "Sommerfeld_factor_at_300_K": 1.0}}, "hole_capture": {"reaction": "Ca_Ga–Cd_Ga(-1) + h⁺ → Ca_Ga–Cd_Ga(0)", "centre": "attractive", "energy_released_eV": {"HSE06": 0.4, "DD-r²SCAN": 0.68, "HISS": 0.75, "r²SCAN": 0.15}, "barrier_rests_on_an_extended_curve_in": "HSE06, DD-r²SCAN and HISS", "barrier_on_the_curves_eV": {"HSE06": 0.01, "DD-r²SCAN": 0.02, "HISS": 0.0, "r²SCAN": 0.0}, "Marcus's_barrier_eV": {"HSE06": 0.01, "DD-r²SCAN": 0.0, "HISS": 0.0, "r²SCAN": 0.0}, "emitted_light_eV": {"HISS": 0.06}, "absorbed_light_that_frees_the_carrier_eV": {"HSE06": 1.02, "DD-r²SCAN": 1.35, "HISS": 1.5, "r²SCAN": 0.32}, "doubts_on_the_cross_section": "A value over 3.2e-14 cm² passes what s-wave scattering allows at 300 K, so it only shows that the capture is very fast.", "direct_multiphonon_cross_section_at_300_K_cm²": {"HSE06": 4e-13, "DD-r²SCAN": 3.8e-13, "HISS": 5.1e-13, "r²SCAN": 5.6e-14}, "its_range_among_the_hybrids_in_decades": 0.1, "in_HSE06": {"coupling_eV_per_u½Å": 0.053, "coupling_taken_at": "Ca_Ga–Cd_Ga(0)", "Sommerfeld_factor_at_300_K": 12.0, "coefficient_at_300_K_cm³_per_s": 4e-06, "cross_section_cm²": {"150 K": 9.2e-13, "450 K": 2.4e-13}, "its_activation_energy_near_300_K_eV": -0.03}}, "agreement_between_methods": {"the_level_lies": {"in the gap's lower half": "HSE06, DD-r²SCAN, HISS and r²SCAN"}, "the_lower_barrier_on_the_curves_is": {"the hole's": "HSE06, DD-r²SCAN, HISS and r²SCAN"}, "the_electron's_capture_is": {"inverted": "HSE06, DD-r²SCAN, HISS and r²SCAN"}, "the_hole's_capture_is": {"not inverted": "HSE06 and r²SCAN", "inverted": "DD-r²SCAN and HISS"}, "range_of_λ_among_the_hybrids_as_percent_of_its_mean": 26}, "atoms_in_HSE06": {"orbital_that_takes_the_carrier": "By Löwdin's projections at x = 0.5 and one k-point, which can make like atoms differ, it has 55% on N7 (mostly p), 6% on N10 (mostly p) and 6% on N9 (mostly p), and 8% on the half of the atoms that is furthest from the defect.", "bonds_and_near_distances_that_change_most_Å_from_0_to_-1": ["Ga1–N7 1.984 → 1.903", "N3–Ca1 3.056 → 3.135", "Ga2–N7 1.958 → 1.888", "N7–Ga3 1.955 → 1.886", "N7–Ca1 2.255 → 2.206", "Ga2–N8 1.930 → 1.964"], "columns": "atom | place at x = 0, in Å from the defect's middle | move to x = 1, in Å | moments at x = 0 and 1, in μB | Bader charges likewise", "nearest_atoms": ["Ca1 | -0.84 0.44 1.26 | 0.11 0.02 0.05 | -0.02 0.06 | 1.48 1.46", "Cd1 | 0.84 -0.44 -1.26 | -0.02 0.00 0.00 | 0.05 0.04 | 1.01 1.00", "N1 | 2.62 0.59 -1.86 | 0.00 0.00 -0.01 | 0.04 0.03 | -1.63 -1.64", "N2 | 0.82 -2.50 -1.85 | 0.00 0.00 -0.01 | 0.04 0.03 | -1.63 -1.65", "N3 | -0.98 0.60 -1.79 | 0.00 0.00 -0.03 | -0.01 0.01 | -1.65 -1.65", "N4 | -0.77 2.56 0.72 | 0.00 0.02 -0.01 | -0.01 0.01 | -1.74 -1.74", "N5 | 1.11 -0.60 0.92 | 0.06 -0.04 -0.03 | 0.63 0.66 | -1.32 -1.30", "N6 | -0.77 0.47 3.51 | 0.01 0.00 0.05 | 0.01 0.00 | -1.74 -1.74", "N7 | -2.73 -0.64 0.66 | 0.14 0.08 0.04 | -0.65 0.01 | -1.33 -1.74", "Ga1 | -2.47 -0.46 -1.30 | 0.01 0.01 0.11 | -0.02 0.00 | 1.68 1.68", "Ga2 | -2.40 -2.40 1.47 | -0.02 0.09 -0.04 | -0.02 0.00 | 1.67 1.68", "Ga3 | -4.08 0.52 1.46 | 0.07 -0.06 -0.04 | -0.02 0.00 | 1.67 1.68", "N8 | -0.77 -3.19 0.80 | -0.01 0.00 0.00 | 0.00 0.00 | -1.69 -1.69", "N9 | -3.99 -3.23 0.79 | 0.00 -0.01 0.01 | -0.05 0.00 | -1.66 -1.69", "N10 | -5.60 -0.45 0.79 | -0.01 0.01 0.01 | -0.06 0.00 | -1.66 -1.69"]}, "curves_in_HSE06": {"columns": "x | Q in u½Å | the cell's energy in eV above its own minimum, of Ca_Ga–Cd_Ga(0) | of Ca_Ga–Cd_Ga(-1). Brackets mark a point that the curve leaves out, as one charge's electrons are changing their state there or before it, and a dash one that wasn't obtained.", "points": ["-2.54 | -5.11 | 2.587 | (3.659)", "-1.85 | -3.73 | 1.393 | (2.384)", "-1.22 | -2.45 | 0.602 | (1.531)", "-0.62 | -1.25 | 0.156 | (1.029)", "0.00 | 0.00 | 0.000 | 0.470", "0.25 | 0.50 | 0.023 | 0.268", "0.50 | 1.00 | 0.086 | 0.121", "0.75 | 1.51 | (0.160) | 0.031", "1.00 | 2.01 | (0.187) | 0.000", "1.54 | 3.09 | (0.336) | 0.144", "2.09 | 4.21 | (0.781) | 0.604", "2.66 | 5.34 | (1.558) | 1.402", "3.25 | 6.53 | (2.731) | 2.600"]}, "host_crystal": {"primitive_cell_Å": ["3.1839 0.0000 0.0000", "-1.5920 2.7574 0.0000", "0.0000 0.0000 5.1846"], "supercell_matrix": [[3, -1, 1], [-2, -3, 2], [1, -2, -2]], "nearest_image_Å": 12.6, "means_over_directions_in_r²SCAN": {"optical_permittivity": 5.43, "static_permittivity": 9.95, "mean_longitudinal_optical_phonon_meV": 91}, "masses_of_one_band_and_valley_in_HSE06": {"electron": {"density_of_states": 0.2, "harmonic_mean": 0.2}, "hole": {"density_of_states": 1.4, "harmonic_mean": 0.51}}}, "notes_on_the_results": {"notes_with_values_in_HSE06_unless_they_name_another_method": ["In the search for starts Ca_Ga–Cd_Ga(0) had another spin within 0.1 eV, so its spin is undecided.", "In r²SCAN the search's lowest Ca_Ga–Cd_Ga(0) had a net spin of 2 μB, but that method's values here are at HSE06's spin.", "Ca_Ga–Cd_Ga(0) has opposed moments, and may be a broken-symmetry stand-in for its true spin state.", "In HSE06, DD-r²SCAN and HISS Ca_Ga–Cd_Ga(-1) changes its electronic state on the way to the conduction band, probably as its remaining hole hops to the carrier's atom. Its curve is extended from before that change.", "In r²SCAN the carrier's orbital reaches across much of the cell, so its values may depend on the cell's size."]}, "run_times": ["HSE06 relaxation and search for lower electronic states in our DFT code, 3 runs (156 atoms): 25 to 31 s each on one H100.", "HSE06 in our DFT code: both charges' relaxations, the points of both curves, and the searches for lower electronic states (156 atoms): 283 s on one H100.", "HSE06 relaxation of the perfect supercell, and band edges in the primitive cell, in our DFT code (156 atoms): 19 s on one H200.", "HSE06 electron–phonon couplings with the band edges in our DFT code (156 atoms): 173 s on one H100.", "DD-r²SCAN in our DFT code: both charges' relaxations, the points of both curves, and the searches for lower electronic states (156 atoms): 378 s on one H100.", "DD-r²SCAN relaxation of the perfect supercell, and band edges in the primitive cell, in our DFT code (156 atoms): 17 s on one H200.", "HISS in our DFT code: both charges' relaxations, the points of both curves, and the searches for lower electronic states (156 atoms): 434 s on one H100.", "HISS relaxation of the perfect supercell, and band edges in the primitive cell, in our DFT code (156 atoms): 28 s on one H200.", "r²SCAN in our DFT code: both charges' relaxations, the points of both curves, and the searches for lower electronic states (156 atoms): 1,559 s on 32 vCPUs (AMD EPYC 9755).", "r²SCAN relaxation of the perfect supercell, and band edges in the primitive cell, in our DFT code (156 atoms): 12 s on one H200."]}